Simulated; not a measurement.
{"formula": "AgCd2GaS4", "space_group": "I-42m", "property": "Seebeck coefficient against doping and temperature", "of": {"carriers": "holes"}, "method": {"name": "Boltzmann equation at a constant relaxation time, on r²SCAN's bands with spin–orbit coupling", "program": "The DFT code and BoltzTraP2 26.3.1", "known_error": "In our only tests with gaps over 1 eV in r²SCAN, on three oxides and TiCoSb, whose gaps reach 2.2 eV, it fell short of all 14 measured coefficients, typically by a third."}, "notes": ["BoltzTraP2 interpolated the bands from 171 k-points that symmetry leaves distinct, and misses further points near the edges by about 1 meV.", "Each mass is that of one parabolic band with as many holes and the same conductivity or Seebeck coefficient.", "The values without an axis are for grains of all orientations side by side.", "While one sign of carrier conducts, the coefficient depends on how the relaxation time changes with energy, and not on its length. The second set of values has scattering in proportion to the density of states, which in doped crystals missed measurements by more, nearly always falling short, and sometimes had the wrong sign.", "Doping only moves the Fermi level in the static crystal's bands, which is crude at 10²¹ per cm³. Phonon drag and polarons are left out, and whether the crystal can be so doped or so heated isn't calculated.", "The remaining notes are on the crystal's structure and ground state.", "r²SCAN puts Cu's and Ag's filled d levels too high, so such a compound's gap is typically 0.6 to 1.1 eV too narrow, and can close."], "caution": "Some of these results are doubtful; see the notes after them.", "structure": {"cell": {"a": 5.829, "c": 11.036}, "sites": [["Ag", "2a", 0, 0, 0], ["Cd", "4d", 0, 0.5, 0.25], ["Ga", "2b", 0, 0, 0.5], ["S", "8i", 0.2292, 0.2292, 0.3834]], "relaxed_in": "r²SCAN", "starting_structure": "a calculated one from the Alexandria database"}, "values": {"net_doping_per_cm3": [1e+18, 1e+19, 1e+20, 1e+21], "seebeck_coefficient_microvolt_per_K": {"300 K": [604, 409, 237, 114], "600 K": [745, 547, 353, 174], "900 K": [795, 598, 401, 209]}, "seebeck_coefficient_with_scattering_by_density_of_states_microvolt_per_K": {"300 K": [470, 275, 106, 27], "600 K": [625, 428, 238, 102], "900 K": [610, 518, 325, 161]}, "seebeck_coefficient_by_axis_microvolt_per_K": {"a": {"300 K": [638, 442, 260, 121], "600 K": [760, 562, 366, 182], "900 K": [804, 608, 410, 216]}, "c": {"300 K": [560, 366, 200, 97], "600 K": [714, 516, 323, 154], "900 K": [770, 574, 377, 188]}}, "conductivity_over_relaxation_time_1e18_per_ohm_m_s": {"300 K": [0.022, 0.22, 2.0, 15], "600 K": [0.015, 0.15, 1.4, 13], "900 K": [0.012, 0.12, 1.2, 11]}, "conductivity_over_relaxation_time_by_axis_1e18_per_ohm_m_s": {"a": {"300 K": [0.019, 0.19, 1.9, 16], "600 K": [0.015, 0.15, 1.5, 14], "900 K": [0.013, 0.13, 1.3, 12]}, "c": {"300 K": [0.03, 0.29, 2.3, 14], "600 K": [0.014, 0.14, 1.4, 11], "900 K": [0.01, 0.1, 1.0, 8.6]}}, "undoped_seebeck_coefficient_microvolt_per_K": {"900 K": -663}, "undoped_seebeck_coefficient_with_scattering_by_density_of_states_microvolt_per_K": {"900 K": -764}, "undoped_seebeck_coefficient_by_axis_microvolt_per_K": {"a": {"900 K": -649}, "c": {"900 K": -689}}, "undoped_conductivity_over_relaxation_time_1e18_per_ohm_m_s": {"900 K": 0.0012}, "undoped_conductivity_over_relaxation_time_by_axis_1e18_per_ohm_m_s": {"a": {"900 K": 0.0012}, "c": {"900 K": 0.0013}}, "undoped_carriers_of_each_sign_per_cm3": {"900 K": 8400000000000000.0}, "fermi_level_below_the_valence_band_top_eV": {"300 K": [-0.1, -0.04, 0.02, 0.11], "600 K": [-0.3, -0.18, -0.06, 0.08], "900 K": [-0.52, -0.34, -0.16, 0.03]}, "conductivity_mass_in_electron_masses": {"300 K": [1.3, 1.3, 1.4, 1.9], "600 K": [1.9, 1.9, 1.9, 2.2], "900 K": [2.4, 2.4, 2.4, 2.6]}, "seebeck_mass_in_electron_masses": {"300 K": [2.3, 2.4, 2.8, 4.2], "600 K": [3.5, 3.5, 3.6, 3.8], "900 K": [3.5, 3.5, 3.5, 3.4]}, "highest_power_factor_over_relaxation_time_1e10_W_per_m_K2_s": {"300 K": 20, "600 K": 38, "900 K": 47}, "doping_at_that_power_factor_per_cm3": {"300 K": 9e+20, "600 K": 1e+21, "900 K": 1e+21}, "seebeck_coefficient_at_that_power_factor_microvolt_per_K": {"300 K": 120, "600 K": 174, "900 K": 209}, "gap_of_these_bands_eV": 1.44}, "ground_state": {"method": "r²SCAN", "program": "dft", "energy_above_hull_meV_per_atom": 1, "magnetic_order": "none"}, "notes_on_the_results": {"notes": ["The bands have a gap of 1.44 eV, against a gap of 1.45 eV without spin–orbit coupling.", "Within 0.3 eV of their top, the valence bands have maxima at Γ (one valley), at a point near k = (0.53, 0, 0) (4 valleys, 0.12 eV lower) and at Γ (one valley, shared by 2 bands, 0.21 eV lower). Here k is in the reciprocal axes of the conventional cell. Valleys with a barrier of under 15 meV between them count as one.", "At 900 K and light doping, the undoped crystal's own electrons and holes shrink the second set's values, which then hang on the gap.", "The undoped values hang on the gap, and the coefficient above all on the assumption that electrons and holes have the same relaxation time. At 900 K they hold only for a perfect crystal, since a real one's defects can outnumber so few carriers. At 900 K the coefficient can be tens of μV/K off, since the sums count no state over 18 kT from the Fermi level. At 300 and 600 K the gap is too wide for the sums to give them.", "The highest power factor is sought among the dopings of 10¹⁷ to 10²¹ per cm³ that give the coefficient the carriers' own sign, and leave the Fermi level within 0.5 eV of the gap. At 600 and 900 K it is still rising at one of those limits."]}, "run_times": {"this_property": ["r²SCAN+SOC single point with band energies, 3 runs (8 atoms, 75 k-points): from 10 s (bands at 27 k-points) to 24 s (bands at 110 k-points) on 16 vCPUs (AMD EPYC), summing to 48 s.", "r²SCAN+SOC single point with band energies (8 atoms, 75 k-points, bands at 3 k-points): 16 s on 4 vCPUs (AMD EPYC).", "BoltzTraP2, band interpolation and Boltzmann transport (8 atoms, 10 bands, 171 irreducible k-points): 8 s on 4 vCPUs (Intel Xeon).", "BoltzTraP2, band interpolation and search for valleys (8 atoms, 10 bands, 171 irreducible k-points): 9 s on 4 vCPUs (Intel Xeon).", "Together these used 15 vCPU-minutes."]}}